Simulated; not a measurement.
{"formula": "TiSnNbO6", "space_group": "P-31c", "property": "lattice thermal conductivity", "of": {"temperature_K": 300}, "method": {"name": "the phonons' Boltzmann equation with three-phonon, four-phonon and isotope scattering but none by electrons, and wave-like tunnelling between branches, on forces from r²SCAN+U", "program": "The DFT code, phono3py 4.13 and FourPhonon 1.3, with our own scripts for the force constants", "known_error": "In our test on six metals, against the lattice's part in published calculations that have the electrons' scattering, three came within 15% and three were about 2 to 4 times too high, and four carbides and nitrides that we checked for their high values were 4 to 9 times too high."}, "notes": ["The crystal is taken as perfectly ordered, and any mixing of its elements on one kind of site, as in a solid solution, would usually lower the conductivity, and greatly if their masses differ widely.", "The conductivity is a mean over directions, for the perfect lattice as it is at 0 K, whether or not that survives to this temperature.", "The force constants were fitted to the forces in 78 randomly displaced supercells, without the long-range forces of Born charges, which need a gap.", "The strongest bonds set the cubic forces' share, which says little of a loosely held atom.", "The carriers' medians are weighted by the heat that each mode carries, and that of the free path needn't be the product of the other two. These medians follow whichever modes still carry the heat, so more scattering can raise them.", "Branches are counted from the lowest at each wavevector.", "The phonons' mesh has 405 wavevectors, and a listed mode's share of the heat is that of all its equivalent wavevectors together. The modes nearest Γ also stand for the longer waves that the mesh misses, so their shares, and those of the lowest frequencies, depend on the mesh.", "Tunnelling between branches is in the conductivity, and is left out of the shares of the heat and of the medians.", "The heat capacity and the diffusivity too are the vibrations' alone.", "The supercells' electrons are smeared by 0.2 eV, which weakens any anomaly that comes from the Fermi surface.", "Wavevectors q are in the reciprocal axes of the conventional cell.", "The values leave out spin–orbit coupling."], "caution": "Some of these results are doubtful; see the notes after them.", "values": {"conductivity_W_per_m_K": 5.2, "conductivity_by_axis_W_per_m_K": {"a": 5.8, "b": 5.8, "c": 4.0}, "isotopically_pure_conductivity_W_per_m_K": 5.2, "conductivity_in_100_nm_grains_W_per_m_K": 3.8, "conductivity_by_axis_within_one_100_nm_grain_W_per_m_K": {"a": 4.2, "b": 4.2, "c": 3.0}, "frequency_below_which_heat_is_carried_in_100_nm_grains_cm-1": {"50%": 90, "90%": 271}, "percent_of_heat_by_the_lowest_three_branches_in_100_nm_grains": 60, "lattice_thermal_diffusivity_mm2_per_s": 1.9, "isochoric_heat_capacity_MJ_per_m3_K": 2.79, "heat_carriers": {"median_free_path_nm": 28, "median_speed_km_per_s": 3.5, "median_lifetime_ps": 7.2, "percent_of_heat_capacity_that_carries_half_the_heat": 0.62}, "frequency_below_which_heat_is_carried_cm-1": {"50%": 69, "90%": 215}, "percent_of_heat_by_frequency_cm-1": {"0 to 50": 35, "50 to 100": 33, "100 to 150": 13, "150 to 200": 7, "200 to 250": 3, "250 to 300": 2, "300 to 350": 2, "over 350": 4}, "percent_of_heat_by_branch": {"1": 33, "2": 28, "3": 10, "4": 3, "5": 2, "6": 1, "7 to 54": 22}, "modes_that_carry_the_most_heat": [{"branch": 1, "at": "q = (1/9, 0, 0)", "equivalent_wavevectors": 6, "frequency_cm-1": 36, "speed_km_per_s": 4.2, "lifetime_ps": 49, "percent_of_heat": 10.3}, {"branch": 1, "at": "q = (1/9, 0, 1/5)", "equivalent_wavevectors": 12, "frequency_cm-1": 40, "speed_km_per_s": 3.4, "lifetime_ps": 32, "percent_of_heat": 7.4}, {"branch": 2, "at": "q = (1/9, 0, 1/5)", "equivalent_wavevectors": 12, "frequency_cm-1": 48, "speed_km_per_s": 4.1, "lifetime_ps": 20, "percent_of_heat": 7.0}, {"branch": 2, "at": "q = (1/9, 0, 0)", "equivalent_wavevectors": 6, "frequency_cm-1": 37, "speed_km_per_s": 4.4, "lifetime_ps": 24, "percent_of_heat": 5.5}, {"branch": 3, "at": "q = (1/9, 0, 0)", "equivalent_wavevectors": 6, "frequency_cm-1": 61, "speed_km_per_s": 7.1, "lifetime_ps": 4.1, "percent_of_heat": 2.5}, {"branch": 1, "at": "q = (1/9, 1/9, 0)", "equivalent_wavevectors": 6, "frequency_cm-1": 60, "speed_km_per_s": 3.7, "lifetime_ps": 19, "percent_of_heat": 2.3}, {"branch": 2, "at": "q = (0, 0, 1/5)", "equivalent_wavevectors": 2, "frequency_cm-1": 32, "speed_km_per_s": 4.3, "lifetime_ps": 31, "percent_of_heat": 2.2}, {"branch": 1, "at": "q = (0, 0, 1/5)", "equivalent_wavevectors": 2, "frequency_cm-1": 32, "speed_km_per_s": 4.3, "lifetime_ps": 31, "percent_of_heat": 2.2}], "heat_capacity_weighted_anharmonic_linewidth_percent_of_frequency": 3.6, "cubic_forces_at_classical_thermal_displacements_percent_of_harmonic": 17, "four_phonon_percent_of_heat_carrying_phonons_scattering": 3, "tunnelling_percent_of_conductivity": 12}, "structure": {"cell": {"a": 5.108, "c": 9.145}, "sites": [["Ti", "2c", "1/3", "2/3", 0.25], ["Sn", "2b", 0, 0, 0], ["Nb", "2d", "2/3", "1/3", 0.25], ["O", "12i", 0.0031, 0.3475, 0.1313]], "relaxed_in": "r²SCAN+U (U = 1.4 eV on Ti)", "starting_structure": "a calculated one from the Alexandria database"}, "ground_state": {"method": "r²SCAN+U", "program": "dft", "energy_above_hull_meV_per_atom": 108, "magnetic_order": "none"}, "notes_on_the_results": {"notes": ["In r²SCAN+U the crystal has no gap, or one of under 0.1 eV. Heat that electrons carry, which is most of a good metal's, is left out, and so is their scattering of phonons. In our test, InAs, InSb and black phosphorus, whose calculated gaps are under 0.1 eV, came within 13% of their measured conductivities. Cu, TiC and θ-TaN came within 15% of the lattice's part in published calculations that have that scattering, but W was 4 times as high. Al was about 2 to 3.5 times as high as published even without it. TiN, HfN, TaC and NbC, which were checked for their high values, were 4 to 9 times as high as published lattice parts.", "The conductivity would be 3% higher without four-phonon scattering, and unchanged in the relaxation-time approximation.", "Our own correction for the longest sound waves, which phono3py's mesh samples poorly, gives 15% of the conductivity.", "The grains' walls are taken to scatter every phonon. The conductivity in grains includes 0.65 W/(m K) of tunnelling, which was calculated again with the walls' scattering added to the modes' widths. The values by axis within one grain include tunnelling.", "Tunnelling isn't calculated again for the mean values without four-phonon scattering and with one isotope of each element, but is held at 0.64 W/(m K).", "By the fitted force constants, the lowest optical mode at Γ is 111 cm⁻¹, moving the atoms mostly along c, with 60% of its kinetic energy on Nb and 39% on Ti; and the lowest mode of the waves that double the cell, at A, is 78 cm⁻¹, moving the atoms mostly perpendicular to c, with 36% of its kinetic energy on Sn, 27% on Nb, 23% on O and 14% on Ti. A mode can be low because its atoms are heavy, so these shares needn't show which atom is held most loosely.", "A separate calculation of its harmonic spectrum, by frozen waves, found no imaginary mode at its own wavevectors.", "The remaining notes are on the crystal's structure and ground state.", "The crystal comes out as a metal with its U, which suits insulators: a U favours moments, and an order of charges or orbitals that would open a gap can be missed."]}, "run_times": {"this_property": ["Drawing of randomly displaced supercells: 2 s on 4 vCPUs (AMD EPYC).", "r²SCAN+U single point, 82 runs: from 10 s (54 atoms, 30 k-points) to 2.6 min (90 atoms, 48 k-points) on 16 vCPUs, summing to 76 min.", "phono3py and FourPhonon, phonon Boltzmann transport with three-phonon scattering and randomly sampled four-phonon processes, after a fit of force constants to given forces (18 atoms, 405 three-phonon q-points): 3.3 min on 16 vCPUs (Intel Xeon).", "Together these used 21 vCPU-hours."]}}